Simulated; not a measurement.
{"formula": "ScInW2O8", "space_group": "P-3m1", "property": "spin–orbit splittings at the band edges", "method": {"name": "r²SCAN with spin–orbit coupling", "program": "dft", "known_error": "In our tests on 11 semiconductors with no atom heavier than tellurium, r²SCAN's split-off energies were typically 5% under the measured ones (in Carrier and Wei, arXiv:cond-mat/0403409), while its gaps are usually too narrow, and its spin splittings have had only one test against measurement (Sakano et al., arXiv:1205.3005)."}, "notes": ["The bands, and so the gap, were made self-consistent with spin–orbit coupling, with no atom moved.", "The crystal has an inversion, which with time reversal keeps every level twofold, so no band's spins are split.", "The remaining notes are on the crystal's structure and ground state.", "In our tests on oxides, the gap in r²SCAN with a U missed measured ones by 0.5 eV on average, and was about as often too wide as too narrow."], "structure": {"cell": {"a": 5.839, "c": 7.306}, "sites": [["Sc", "1a", 0, 0, 0], ["In", "1b", 0, 0, 0.5], ["W", "2d", "1/3", "2/3", 0.2492], ["O", "2d", "1/3", "2/3", 0.4872], ["O", "6i", 0.1653, 0.8347, 0.1712]], "relaxed_in": "r²SCAN+U (U = 3 eV on W)", "starting_structure": "a calculated one from the Open Quantum Materials Database"}, "values": {"r²SCAN_gap_without_the_coupling_eV": 3.55, "r²SCAN_gap_with_the_coupling_eV": 3.48, "valence_top_at": "H", "conduction_bottom_at": "Γ", "valence_spin_splitting_meV": 0, "valence_spin_splitting_coefficient_α_eV_Å": 0, "conduction_spin_splitting_meV": 0, "conduction_spin_splitting_coefficient_α_eV_Å": 0}, "ground_state": {"method": "r²SCAN+U", "program": "dft", "energy_above_hull_meV_per_atom": 103, "magnetic_order": "none"}, "notes_on_the_results": {"notes": ["Without the coupling, neither edge is a threefold level that lies clear of the other bands, so no split-off energy is given."]}, "run_times": {"this_property": ["r²SCAN single point, 2 runs (12 atoms): 6 s (240 k-points) and 8 s (4×4×4 k-mesh) on 4 vCPUs (AMD EPYC).", "r²SCAN single point with band energies, 2 runs (12 atoms, 4×4×4 k-mesh): 9 s (bands at 11 k-points) and 13 s (bands at 39 k-points) on 4 vCPUs (AMD EPYC).", "r²SCAN+SOC single point with band energies (12 atoms, 4×4×4 k-mesh, with a search for the band edges over many further k-points): 9 s on 16 vCPUs (AMD EPYC).", "Together these used 4.8 vCPU-minutes."]}}